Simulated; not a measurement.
{"formula": "BaLaMg2", "space_group": "P4/mmm", "property": "phonon-limited electrical resistivity", "method": {"name": "An attempt at harmonic phonons and their coupling to the electrons by linear response in r²SCAN, without spin–orbit coupling", "program": "dft", "known_error": "In our tests, several metals that have been made had an imaginary phonon in PBEsol, and of the 48 that didn't, three had one in r²SCAN."}, "notes": ["The run wasn't on the structure given, but on the one to which it relaxes again in r²SCAN without moments."], "caution": "The crystal's structure or ground state is in some doubt; see the notes after the results.", "structure": {"cell": {"a": 4.169, "c": 8.406}, "sites": [["Ba", "1a", 0, 0, 0], ["La", "1b", 0, 0, 0.5], ["Mg", "2h", 0.5, 0.5, 0.2869]], "relaxed_in": "r²SCAN", "starting_structure": "a calculated one from the Alexandria database"}, "values": {"resistivity_300K_microohm_cm": null}, "ground_state": {"method": "r²SCAN", "program": "dft", "energy_above_hull_meV_per_atom": 39, "magnetic_order": "ferromagnetic", "kind_of_order_is_decided_in_this_method": false}, "notes_on_the_results": {"notes": ["No value is given. The ground state has moments, which a run in PBEsol didn't keep, and this calculation is of the crystal without them.", "In r²SCAN it has an imaginary harmonic phonon, of 2.6i meV at q = (0.5, 0.5, 0) in the reciprocal axes of the cell that is given, but the energy's curvature along that mode is only −0.092 eV/Å². That is small enough to be an error of the meshes or the functional. Over the two modes of that frequency, Mg has 71% of the atoms' mean square displacement and La 20%. That displacement is 100% in the plane of a and b. Of the mean square motion between Mg and its nearest neighbours (Mg and La), 2% is along the bonds and the rest across them. There were 2 runs, in which the phonons' mesh, the k-points and the Fermi surface's mesh stood for supercells of the following widths. At 12, 35 and 94 Å, a calculated phonon was imaginary, at 2.5i meV. At 12, 47 and 94 Å, a calculated phonon was imaginary, at 2.6i meV.", "The remaining notes are on the crystal's structure and ground state.", "The magnetic order is undecided, since the lowest states are too close to rank with confidence. DFT often gives a metal weak moments that the real one lacks, so this one's may not be real."]}, "run_times": {"this_property": ["r²SCAN single point (4 atoms, 64 k-points): 3 s on 4 vCPUs (AMD EPYC).", "r²SCAN relaxation (4 atoms, 294 k-points, 5 steps): 7 s on 4 vCPUs (AMD EPYC).", "r²SCAN relaxation (4 atoms, 1,440 k-points, 4 steps): 7 s on 16 vCPUs (AMD EPYC).", "r²SCAN DFPT electron–phonon coupling with its ground state, Boltzmann resistivity and Eliashberg equations, stopped early after an imaginary phonon, 2 runs (4 atoms, 8-point q-mesh): 40 s (512 k-points) and 1.9 min (216 k-points) on 16 vCPUs.", "Together these used 44 vCPU-minutes."]}}